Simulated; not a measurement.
{"material": "MoB on diamond(110)", "family": "contacts to diamond", "design": {"semiconductor": "diamond", "face": "(110)", "contact": "MoB", "termination": null}, "name": "MoB on diamond(110)", "semiconductor": "diamond", "semiconductor_face": "(110)", "contact": "MoB", "contact_structure": "relaxed from COD 9008953", "contact_space_group": "I4_1/amd", "spin": "none, so any magnetic order is left out", "terminating_element": null, "segregated_element": null, "method": "Periodic cells of alternating semiconductor and contact, each with two interfaces and its own orientation of the contact, which takes the strain. The learned potential PET-MAD chose each cell's endings and arrangement. Our DFT code then relaxed all but the semiconductor's middle in r²SCAN (PAW, 480 eV). A barrier joins r²SCAN's Fermi level to the bulk's HSE06 band edges through the electrostatic potential in that middle, with spin–orbit coupling in the valence edge. It and the interface energy are means of the cell's two interfaces. The interface energy is against the bulk semiconductor and the strained contact, whose strain energy is the learned potential's, at the chemical potentials given, which are in the middle of any range that is left free, and against the pure element for any added atoms. That with no reservoir has each cell at the potentials that favour it least, of those that the two crystals allow. A relaxation has settled once its forces are under 0.12 eV/Å and the next step promises under 0.03 eV, or once they are under 0.35 eV/Å and two steps have gained under 0.03 eV.", "check_against_measurements": {"summary": "This method failed its comparison with measurements on such contacts. Against published hole barriers of 38 contacts on bare or terminated diamond, it was 0.62 eV off (root mean square), and 0.31 eV too high on average. The difference between two contacts or terminations was 0.66 eV off, which ties with the 0.67 eV of predicting none. Compounds and interface energies are unchecked. That comparison came before terminated faces were made to keep their order, and a rerun of most of those cases was no better. The calculated gap is 5.30 eV, against a measured 5.47 (as quoted by Baumann and Nemanich, Journal of Applied Physics 83, 2072, 1998). So these values are this method's, and aren't known to be a real contact's.", "properties": {}}, "notes": ["every interface is clean and at 0 K; the search lets the outer 3 to 4 Å of each crystal mix, which for a reactive metal can take up most or all of the contact, as that may be only 11 Å thick", "the search is short and can miss the lowest arrangement, and the barriers have no image lowering or band bending", "the k-mesh is shifted to leave out the zone's centre, so states at a band's very edge aren't sampled; a negative barrier means that the Fermi level lies in the band, and its size is rough", "VASP supplied the band edges' small steps from the k-mesh to the true extrema, and the spin–orbit shift"], "electron_barrier_eV": 4.31, "hole_barrier_eV": 0.99, "hse06_band_gap_eV": 5.3, "interface_energy_J_per_m2": 4.04, "interface_energy_with_no_reservoir_J_per_m2": 4.04, "values_are": "means over the cells", "cells_without_a_result": 0, "barrier_standard_error_eV": 0.1, "barrier_standard_error_is": "from the 0.14 eV by which such a contact's cells usually scatter", "chemical_potentials_against_the_elements_eV": {"C": 0.0, "Mo": -0.53, "B": -0.53}, "cells": [{"contact_face": "(001)", "contact_strains_percent": [-1.0, -6.7], "area_angstrom2": 53.8, "formula": "C144B48Mo48", "electron_barrier_eV": 4.3, "hole_barrier_eV": 1.0, "interface_energy_J_per_m2": 3.8, "rough_electron_barriers_at_the_semiconductors_upper_and_lower_faces_from_the_field_in_its_middle_eV": [4.21, 4.39], "k_mesh": [6, 2, 1], "largest_force_eV_per_angstrom": 0.251, "relaxation_settled": true, "thickest_mixed_layer_angstrom": 0.0, "contact_atoms": 96, "contact_atoms_over_3.6_angstrom_from_the_semiconductors": 72, "structure_from_the_learned_potential": {"lattice_angstrom": [[2.518, 3.561, 0.0], [-10.071, 7.121, 0.0], [-4.566, 0.65, 33.361]], "species": ["Mo", "Mo", "Mo", "Mo", "Mo", "Mo", "B", "B", "B", "B", "B", "B", "B", "B", "B", "B", "B", "B", "Mo", "Mo", "Mo", "Mo", "Mo", "Mo", "C", "C", "C", "C", "C", "C", "C", "C", "C", "C", "C", "C", "C", "C", "C", "C", "C", "C", "C", "C", "C", "C", "C", "C", "C", "C", "C", "C", "C", "C", "C", "C", "C", "C", "C", "C", "C", "C", "C", "C", "C", "C", "C", "C", "C", "C", "C", "C", "C", "C", "C", "C", "C", "C", "C", "C", "C", "C", "C", "C", "C", "C", "C", "C", "C", "C", "C", "C", "C", "C", "C", "C", "C", "C", "C", "C", "C", "C", "C", "C", "C", "C", "C", "C", "C", "C", "C", "C", "C", "C", "C", "C", "C", "C", "C", "C", "C", "C", "C", "C", "C", "C", "C", "C", "C", "C", "C", "C", "C", "C", "C", "C", "C", "C", "C", "C", "C", "C", "C", "C", "C", "C", "C", "C", "C", "C", "C", "C", "C", "C", "C", "C", "C", "C", "C", "C", "C", "C", "C", "C", "C", "C", "C", "C", "Mo", "Mo", "Mo", "Mo", "Mo", "Mo", "B", "B", "B", "B", "B", "B", "B", "B", "B", "B", "B", "B", "Mo", "Mo", "Mo", "Mo", "Mo", "Mo", "Mo", "Mo", "Mo", "Mo", "Mo", "Mo", "B", "B", "B", "B", "B", "B", "B", "B", "B", "B", "B", "B", "Mo", "Mo", "Mo", "Mo", "Mo", "Mo", "Mo", "Mo", "Mo", "Mo", "Mo", "Mo", "B", "B", "B", "B", "B", "B", "B", "B", "B", "B", "B", "B", "Mo", "Mo", "Mo", "Mo", "Mo", "Mo"], "cartesian_positions_angstrom": [[-7.591, 10.17, -11.369], [-0.896, 5.433, -11.366], [-3.838, 4.834, -11.368], [-0.471, 2.449, -11.356], [-7.176, 7.209, -11.321], [-4.254, 7.799, -11.32], [0.788, 4.229, -10.623], [-2.153, 3.647, -10.597], [-5.506, 6.007, -10.557], [-5.922, 8.999, -10.543], [-8.863, 8.386, -10.531], [-2.572, 6.62, -10.532], [-0.682, 3.936, -9.634], [-3.615, 3.364, -9.617], [-0.269, 0.969, -9.611], [-7.388, 8.672, -9.61], [-4.042, 6.34, -9.609], [-6.969, 5.717, -9.579], [-1.959, 2.15, -8.792], [1.023, 2.768, -8.776], [-2.374, 5.133, -8.776], [-5.713, 7.502, -8.706], [-8.67, 6.87, -8.664], [-5.259, 4.595, -8.649], [-6.255, 8.888, -6.938], [-2.525, 6.275, -6.932], [-3.787, 5.388, -6.932], [-7.552, 9.727, -6.925], [-5.076, 6.225, -6.932], [-1.249, 5.423, -6.902], [-8.81, 8.852, -6.906], [-7.546, 6.202, -6.876], [-6.294, 5.353, -6.861], [0.01, 2.584, -6.869], [-2.487, 2.653, -6.827], [-1.27, 1.799, -6.825], [-1.258, 4.457, -5.688], [-7.553, 10.656, -5.682], [-3.782, 4.465, -5.687], [-0.003, 3.565, -5.678], [-2.515, 3.611, -5.682], [-5.051, 3.595, -5.681], [-8.805, 7.96, -5.677], [-7.546, 7.113, -5.662], [1.257, 4.401, -5.669], [-6.295, 7.996, -5.662], [-5.043, 7.13, -5.661], [-3.793, 8.01, -5.645], [-2.512, 6.24, -4.411], [-7.562, 9.778, -4.407], [-1.253, 5.354, -4.414], [-8.82, 8.891, -4.416], [-0.005, 2.662, -4.409], [-3.774, 5.351, -4.415], [-2.515, 2.684, -4.41], [-6.292, 8.909, -4.401], [-1.26, 1.776, -4.406], [-7.551, 6.236, -4.393], [-5.038, 6.229, -4.402], [-6.301, 5.345, -4.388], [-7.553, 7.121, -3.147], [-6.294, 8.011, -3.147], [-2.518, 7.121, -3.147], [-3.777, 4.451, -3.147], [-5.036, 7.121, -3.147], [-3.777, 8.011, -3.147], [-2.518, 3.561, -3.147], [-1.259, 4.451, -3.147], [-7.553, 10.682, -3.147], [-8.812, 8.011, -3.147], [0.0, 3.561, -3.147], [-1.259, 0.89, -3.147], [-6.294, 8.902, -1.888], [-7.553, 6.231, -1.888], [-3.777, 5.341, -1.888], [-2.518, 6.231, -1.888], [-6.294, 5.341, -1.888], [-5.036, 6.231, -1.888], [-1.259, 5.341, -1.888], [-2.518, 2.67, -1.888], [-8.812, 8.902, -1.888], [-7.553, 9.792, -1.888], [-1.259, 1.78, -1.888], [0.0, 2.67, -1.888], [-7.553, 7.121, -0.629], [-6.294, 8.011, -0.629], [-2.518, 7.121, -0.629], [-3.777, 4.451, -0.629], [-5.036, 7.121, -0.629], [-3.777, 8.011, -0.629], [-2.518, 3.561, -0.629], [-1.259, 4.451, -0.629], [-7.553, 10.682, -0.629], [-8.812, 8.011, -0.629], [0.0, 3.561, -0.629], [1.259, 4.451, -0.629], [-6.294, 8.902, 0.629], [-7.553, 6.231, 0.629], [-3.777, 5.341, 0.629], [-2.518, 6.231, 0.629], [-6.294, 5.341, 0.629], [-5.036, 6.231, 0.629], [-1.259, 5.341, 0.629], [-2.518, 2.67, 0.629], [-8.812, 8.902, 0.629], [-7.553, 9.792, 0.629], [-1.259, 1.78, 0.629], [0.0, 2.67, 0.629], [-7.553, 7.121, 1.888], [-6.294, 8.011, 1.888], [-2.518, 7.121, 1.888], [-3.777, 4.451, 1.888], [-5.036, 7.121, 1.888], [-3.777, 8.011, 1.888], [-2.518, 3.561, 1.888], [-1.259, 4.451, 1.888], [-7.553, 10.682, 1.888], [-8.812, 8.011, 1.888], [0.0, 3.561, 1.888], [1.259, 4.451, 1.888], [-6.294, 8.902, 3.147], [-7.553, 6.231, 3.147], [-3.777, 5.341, 3.147], [-2.518, 6.231, 3.147], [-6.294, 5.341, 3.147], [-5.036, 6.231, 3.147], [-1.259, 5.341, 3.147], [-2.518, 2.67, 3.147], [-8.812, 8.902, 3.147], [-7.553, 9.792, 3.147], [-1.259, 1.78, 3.147], [0.0, 2.67, 3.147], [-1.264, 4.444, 4.39], [-0.01, 3.56, 4.388], [1.245, 4.449, 4.395], [-5.042, 7.111, 4.411], [-3.781, 4.437, 4.406], [-6.299, 8.013, 4.405], [-8.814, 8.015, 4.411], [-2.523, 3.558, 4.402], [-3.786, 7.999, 4.409], [-2.525, 7.114, 4.415], [-7.556, 7.128, 4.414], [-0.009, 0.016, 4.406], [-0.012, 2.667, 5.646], [-1.256, 5.331, 5.652], [-1.267, 1.792, 5.651], [-2.524, 2.65, 5.655], [1.25, 1.823, 5.668], [-2.514, 6.178, 5.665], [-5.05, 6.178, 5.677], [-6.3, 8.942, 5.671], [-3.784, 5.318, 5.683], [-7.555, 9.813, 5.682], [-6.308, 5.333, 5.687], [-7.566, 6.231, 5.691], [-6.276, 7.99, 6.828], [-5.056, 7.141, 6.829], [0.004, 3.585, 6.853], [-1.257, 4.419, 6.862], [-3.771, 7.917, 6.888], [-7.561, 7.213, 6.886], [-2.513, 7.055, 6.908], [-8.817, 8.073, 6.912], [0.001, 0.057, 6.926], [-2.48, 3.548, 6.924], [1.227, 4.46, 6.927], [-3.775, 4.386, 6.923], [1.071, 2.868, 8.643], [-2.326, 5.146, 8.642], [-1.885, 2.227, 8.693], [-8.616, 6.955, 8.777], [-5.231, 4.616, 8.775], [-5.665, 7.566, 8.802], [-0.629, 4.004, 9.557], [-0.216, 1.042, 9.6], [-3.56, 3.405, 9.599], [-3.984, 6.369, 9.615], [-7.347, 8.758, 9.615], [-6.924, 5.783, 9.636], [-0.44, 2.52, 10.508], [-0.819, 5.487, 10.508], [-4.208, 7.852, 10.587], [-7.124, 7.274, 10.587], [-7.573, 10.232, 10.601], [-3.758, 4.894, 10.6], [-2.504, 6.669, 11.305], [-8.826, 8.456, 11.306], [-2.088, 3.714, 11.33], [0.829, 4.291, 11.331], [-5.88, 9.056, 11.374], [-5.451, 6.069, 11.373], [-7.138, 7.27, 13.209], [-7.56, 10.236, 13.205], [-0.424, 2.516, 13.202], [-0.837, 5.489, 13.203], [-3.771, 4.891, 13.205], [-4.193, 7.856, 13.209], [-5.877, 9.045, 13.966], [-8.817, 8.453, 13.973], [0.834, 4.297, 13.969], [-2.097, 3.704, 13.969], [-2.516, 6.67, 13.974], [-5.456, 6.077, 13.967], [-7.347, 8.751, 14.982], [-0.214, 1.035, 14.981], [-0.632, 4.002, 14.979], [-3.567, 3.409, 14.982], [-3.988, 6.374, 14.982], [-6.926, 5.782, 14.981], [-5.666, 7.563, 15.742], [-8.605, 6.97, 15.741], [1.046, 2.816, 15.742], [-1.89, 2.222, 15.741], [-2.307, 5.189, 15.743], [-5.245, 4.596, 15.742], [-6.926, 5.782, 17.61], [-7.346, 8.749, 17.61], [-0.212, 1.034, 17.611], [-0.63, 4.0, 17.612], [-3.567, 3.406, 17.612], [-3.988, 6.374, 17.61], [-8.607, 6.967, 18.374], [1.047, 2.813, 18.374], [-1.889, 2.219, 18.376], [-2.309, 5.186, 18.374], [-5.248, 4.592, 18.371], [-5.669, 7.56, 18.371], [-5.881, 9.044, 19.386], [-8.815, 8.45, 19.384], [0.838, 4.295, 19.385], [-2.097, 3.701, 19.389], [-2.519, 6.667, 19.387], [-5.459, 6.077, 19.386], [-7.14, 7.266, 20.146], [-7.558, 10.232, 20.149], [-0.417, 2.514, 20.149], [-0.836, 5.479, 20.148], [-3.779, 4.887, 20.142], [-4.2, 7.857, 20.141]]}, "structure_relaxed_in_r2scan": {"lattice_angstrom": [[2.518, 3.561, 0.0], [-10.071, 7.121, 0.0], [-4.518, 0.721, 33.316]], "species": ["Mo", "Mo", "Mo", "Mo", "Mo", "Mo", "B", "B", "B", "B", "B", "B", "B", "B", "B", "B", "B", "B", "Mo", "Mo", "Mo", "Mo", "Mo", "Mo", "C", "C", "C", "C", "C", "C", "C", "C", "C", "C", "C", "C", "C", "C", "C", "C", "C", "C", "C", "C", "C", "C", "C", "C", "C", "C", "C", "C", "C", "C", "C", "C", "C", "C", "C", "C", "C", "C", "C", "C", "C", "C", "C", "C", "C", "C", "C", "C", "C", "C", "C", "C", "C", "C", "C", "C", "C", "C", "C", "C", "C", "C", "C", "C", "C", "C", "C", "C", "C", "C", "C", "C", "C", "C", "C", "C", "C", "C", "C", "C", "C", "C", "C", "C", "C", "C", "C", "C", "C", "C", "C", "C", "C", "C", "C", "C", "C", "C", "C", "C", "C", "C", "C", "C", "C", "C", "C", "C", "C", "C", "C", "C", "C", "C", "C", "C", "C", "C", "C", "C", "C", "C", "C", "C", "C", "C", "C", "C", "C", "C", "C", "C", "C", "C", "C", "C", "C", "C", "C", "C", "C", "C", "C", "C", "Mo", "Mo", "Mo", "Mo", "Mo", "Mo", "B", "B", "B", "B", "B", "B", "B", "B", "B", "B", "B", "B", "Mo", "Mo", "Mo", "Mo", "Mo", "Mo", "Mo", "Mo", "Mo", "Mo", "Mo", "Mo", "B", "B", "B", "B", "B", "B", "B", "B", "B", "B", "B", "B", "Mo", "Mo", "Mo", "Mo", "Mo", "Mo", "Mo", "Mo", "Mo", "Mo", "Mo", "Mo", "B", "B", "B", "B", "B", "B", "B", "B", "B", "B", "B", "B", "Mo", "Mo", "Mo", "Mo", "Mo", "Mo"], "cartesian_positions_angstrom": [[-7.646, 10.103, -11.407], [-0.952, 5.352, -11.395], [-3.885, 4.765, -11.396], [-0.526, 2.384, -11.378], [-7.228, 7.13, -11.351], [-4.308, 7.729, -11.344], [0.733, 4.156, -10.632], [-2.204, 3.581, -10.588], [-5.554, 5.938, -10.568], [-5.978, 8.931, -10.55], [-8.92, 8.312, -10.541], [-2.623, 6.548, -10.524], [-0.736, 3.866, -9.617], [-3.67, 3.296, -9.619], [-0.32, 0.89, -9.609], [-7.454, 8.59, -9.616], [-4.085, 6.275, -9.599], [-7.022, 5.637, -9.57], [-2.02, 2.066, -8.837], [0.958, 2.69, -8.795], [-2.418, 5.063, -8.759], [-5.776, 7.419, -8.752], [-8.737, 6.783, -8.687], [-5.303, 4.531, -8.667], [-6.264, 8.893, -6.933], [-2.528, 6.268, -6.913], [-3.794, 5.382, -6.914], [-7.553, 9.731, -6.909], [-5.078, 6.217, -6.906], [-1.249, 5.43, -6.897], [-8.822, 8.88, -6.861], [-7.548, 6.209, -6.862], [-6.301, 5.349, -6.856], [0.009, 2.586, -6.838], [-2.494, 2.666, -6.818], [-1.272, 1.838, -6.812], [-1.253, 4.462, -5.69], [-7.552, 10.669, -5.684], [-3.779, 4.472, -5.68], [0.007, 3.572, -5.682], [-2.516, 3.618, -5.673], [-5.043, 3.6, -5.665], [-8.805, 7.966, -5.668], [-7.547, 7.118, -5.655], [1.257, 4.418, -5.676], [-6.291, 7.995, -5.662], [-5.043, 7.134, -5.654], [-3.787, 8.007, -5.65], [-2.514, 6.236, -4.414], [-7.556, 9.778, -4.412], [-1.252, 5.355, -4.415], [-8.814, 8.892, -4.409], [-0.001, 2.664, -4.408], [-3.779, 5.355, -4.406], [-2.512, 2.679, -4.407], [-6.294, 8.901, -4.407], [-1.257, 1.779, -4.408], [-7.551, 6.224, -4.394], [-5.043, 6.231, -4.402], [-6.299, 5.338, -4.39], [-7.553, 7.121, -3.147], [-6.294, 8.011, -3.147], [-2.518, 7.121, -3.147], [-3.777, 4.451, -3.147], [-5.036, 7.121, -3.147], [-3.777, 8.011, -3.147], [-2.518, 3.561, -3.147], [-1.259, 4.451, -3.147], [-7.553, 10.682, -3.147], [-8.812, 8.011, -3.147], [0.0, 3.561, -3.147], [-1.259, 0.89, -3.147], [-6.294, 8.902, -1.888], [-7.553, 6.231, -1.888], [-3.777, 5.341, -1.888], [-2.518, 6.231, -1.888], [-6.294, 5.341, -1.888], [-5.036, 6.231, -1.888], [-1.259, 5.341, -1.888], [-2.518, 2.67, -1.888], [-8.812, 8.902, -1.888], [-7.553, 9.792, -1.888], [-1.259, 1.78, -1.888], [0.0, 2.67, -1.888], [-7.553, 7.121, -0.629], [-6.294, 8.011, -0.629], [-2.518, 7.121, -0.629], [-3.777, 4.451, -0.629], [-5.036, 7.121, -0.629], [-3.777, 8.011, -0.629], [-2.518, 3.561, -0.629], [-1.259, 4.451, -0.629], [-7.553, 10.682, -0.629], [-8.812, 8.011, -0.629], [0.0, 3.561, -0.629], [1.259, 4.451, -0.629], [-6.294, 8.902, 0.629], [-7.553, 6.231, 0.629], [-3.777, 5.341, 0.629], [-2.518, 6.231, 0.629], [-6.294, 5.341, 0.629], [-5.036, 6.231, 0.629], [-1.259, 5.341, 0.629], [-2.518, 2.67, 0.629], [-8.812, 8.902, 0.629], [-7.553, 9.792, 0.629], [-1.259, 1.78, 0.629], [0.0, 2.67, 0.629], [-7.553, 7.121, 1.888], [-6.294, 8.011, 1.888], [-2.518, 7.121, 1.888], [-3.777, 4.451, 1.888], [-5.036, 7.121, 1.888], [-3.777, 8.011, 1.888], [-2.518, 3.561, 1.888], [-1.259, 4.451, 1.888], [-7.553, 10.682, 1.888], [-8.812, 8.011, 1.888], [0.0, 3.561, 1.888], [1.259, 4.451, 1.888], [-6.294, 8.902, 3.147], [-7.553, 6.231, 3.147], [-3.777, 5.341, 3.147], [-2.518, 6.231, 3.147], [-6.294, 5.341, 3.147], [-5.036, 6.231, 3.147], [-1.259, 5.341, 3.147], [-2.518, 2.67, 3.147], [-8.812, 8.902, 3.147], [-7.553, 9.792, 3.147], [-1.259, 1.78, 3.147], [0.0, 2.67, 3.147], [-1.261, 4.446, 4.391], [-0.006, 3.559, 4.392], [1.255, 4.447, 4.402], [-5.036, 7.112, 4.409], [-3.785, 4.44, 4.412], [-6.291, 8.018, 4.408], [-8.812, 8.02, 4.415], [-2.524, 3.559, 4.407], [-3.784, 8.004, 4.414], [-2.526, 7.11, 4.416], [-7.55, 7.132, 4.414], [0.0, 0.008, 4.414], [-0.003, 2.671, 5.66], [-1.249, 5.335, 5.657], [-1.259, 1.792, 5.65], [-2.509, 2.651, 5.655], [1.261, 1.826, 5.671], [-2.514, 6.18, 5.672], [-5.04, 6.187, 5.681], [-6.289, 8.947, 5.678], [-3.784, 5.316, 5.691], [-7.546, 9.817, 5.693], [-6.295, 5.34, 5.694], [-7.555, 6.239, 5.696], [-6.277, 7.99, 6.821], [-5.057, 7.155, 6.817], [0.002, 3.585, 6.859], [-1.251, 4.427, 6.861], [-3.78, 7.92, 6.879], [-7.551, 7.22, 6.884], [-2.52, 7.078, 6.902], [-8.814, 8.061, 6.909], [0.0, 0.058, 6.923], [-2.479, 3.56, 6.924], [1.228, 4.452, 6.924], [-3.774, 4.388, 6.92], [1.085, 2.852, 8.673], [-2.355, 5.143, 8.675], [-1.894, 2.217, 8.73], [-8.626, 6.939, 8.791], [-5.234, 4.617, 8.793], [-5.674, 7.555, 8.842], [-0.634, 3.998, 9.56], [-0.22, 1.041, 9.598], [-3.568, 3.393, 9.599], [-3.994, 6.364, 9.617], [-7.35, 8.751, 9.618], [-6.931, 5.777, 9.628], [-0.441, 2.52, 10.516], [-0.828, 5.475, 10.518], [-4.207, 7.855, 10.6], [-7.137, 7.258, 10.601], [-7.576, 10.227, 10.627], [-3.767, 4.889, 10.627], [-2.509, 6.663, 11.329], [-8.833, 8.451, 11.33], [-2.095, 3.707, 11.359], [0.826, 4.289, 11.362], [-5.885, 9.052, 11.386], [-5.459, 6.063, 11.389], [-7.146, 7.26, 13.206], [-7.563, 10.231, 13.195], [-0.428, 2.516, 13.193], [-0.842, 5.48, 13.194], [-3.776, 4.884, 13.196], [-4.198, 7.854, 13.206], [-5.88, 9.04, 13.96], [-8.821, 8.451, 13.96], [0.831, 4.296, 13.957], [-2.101, 3.698, 13.957], [-2.521, 6.665, 13.959], [-5.461, 6.075, 13.959], [-7.351, 8.744, 14.967], [-0.219, 1.032, 14.963], [-0.635, 3.998, 14.968], [-3.57, 3.402, 14.962], [-3.991, 6.371, 14.963], [-6.929, 5.777, 14.972], [-5.67, 7.558, 15.733], [-8.612, 6.964, 15.729], [1.042, 2.81, 15.732], [-1.894, 2.216, 15.73], [-2.314, 5.184, 15.729], [-5.248, 4.592, 15.729], [-6.931, 5.776, 17.57], [-7.352, 8.746, 17.571], [-0.216, 1.028, 17.58], [-0.633, 3.996, 17.572], [-3.571, 3.407, 17.573], [-3.992, 6.369, 17.572], [-8.609, 6.965, 18.338], [1.044, 2.81, 18.342], [-1.892, 2.215, 18.338], [-2.311, 5.183, 18.332], [-5.252, 4.59, 18.333], [-5.674, 7.559, 18.333], [-5.883, 9.043, 19.344], [-8.816, 8.448, 19.348], [0.833, 4.294, 19.351], [-2.1, 3.699, 19.344], [-2.521, 6.665, 19.337], [-5.465, 6.075, 19.339], [-7.141, 7.266, 20.109], [-7.558, 10.232, 20.119], [-0.422, 2.51, 20.111], [-0.843, 5.478, 20.11], [-3.783, 4.886, 20.107], [-4.203, 7.853, 20.104]]}}, {"contact_face": "(001)", "contact_strains_percent": [-1.0, -6.7], "area_angstrom2": 53.8, "formula": "C144B36Mo36", "electron_barrier_eV": 4.32, "hole_barrier_eV": 0.98, "interface_energy_J_per_m2": 4.29, "k_mesh": [4, 4, 1], "largest_force_eV_per_angstrom": 0.232, "relaxation_settled": true, "thickest_mixed_layer_angstrom": 0.0, "contact_atoms": 72, "contact_atoms_over_3.6_angstrom_from_the_semiconductors": 48, "structure_from_the_learned_potential": {"lattice_angstrom": [[5.035, 3.561, 0.0], [-5.035, 7.121, 0.0], [-1.848, 1.237, 29.056]], "species": ["Mo", "Mo", "Mo", "Mo", "Mo", "Mo", "B", "B", "B", "B", "B", "B", "B", "B", "B", "B", "B", "B", "Mo", "Mo", "Mo", "Mo", "Mo", "Mo", "C", "C", "C", "C", "C", "C", "C", "C", "C", "C", "C", "C", "C", "C", "C", "C", "C", "C", "C", "C", "C", "C", "C", "C", "C", "C", "C", "C", "C", "C", "C", "C", "C", "C", "C", "C", "C", "C", "C", "C", "C", "C", "C", "C", "C", "C", "C", "C", "C", "C", "C", "C", "C", "C", "C", "C", "C", "C", "C", "C", "C", "C", "C", "C", "C", "C", "C", "C", "C", "C", "C", "C", "C", "C", "C", "C", "C", "C", "C", "C", "C", "C", "C", "C", "C", "C", "C", "C", "C", "C", "C", "C", "C", "C", "C", "C", "C", "C", "C", "C", "C", "C", "C", "C", "C", "C", "C", "C", "C", "C", "C", "C", "C", "C", "C", "C", "C", "C", "C", "C", "C", "C", "C", "C", "C", "C", "C", "C", "C", "C", "C", "C", "C", "C", "C", "C", "C", "C", "C", "C", "C", "C", "C", "C", "Mo", "Mo", "Mo", "Mo", "Mo", "Mo", "B", "B", "B", "B", "B", "B", "B", "B", "B", "B", "B", "B", "Mo", "Mo", "Mo", "Mo", "Mo", "Mo", "Mo", "Mo", "Mo", "Mo", "Mo", "Mo", "B", "B", "B", "B", "B", "B", "B", "B", "B", "B", "B", "B", "Mo", "Mo", "Mo", "Mo", "Mo", "Mo"], "cartesian_positions_angstrom": [[0.335, 10.061, -11.437], [3.665, 5.298, -11.418], [1.997, 7.683, -11.391], [-2.176, 8.289, -11.369], [1.176, 3.541, -11.338], [-0.494, 5.909, -11.326], [-0.952, 3.814, -10.655], [0.72, 1.433, -10.657], [3.298, 3.255, -10.625], [-0.074, 7.989, -10.616], [-2.578, 6.218, -10.61], [1.568, 5.599, -10.546], [-0.107, 2.62, -9.702], [-3.434, 7.407, -9.683], [-0.914, 9.182, -9.667], [-1.776, 5.004, -9.659], [2.424, 4.399, -9.618], [0.754, 6.813, -9.598], [2.857, 6.475, -8.863], [1.185, 8.935, -8.856], [2.013, 2.333, -8.854], [4.541, 4.121, -8.772], [-1.27, 7.178, -8.651], [0.202, 4.634, -8.6], [-0.011, 9.732, -6.974], [-1.235, 1.866, -6.969], [-2.481, 6.138, -6.951], [-1.284, 8.859, -6.938], [1.235, 1.862, -6.894], [0.014, 2.751, -6.891], [-0.055, 6.191, -6.871], [1.231, 5.401, -6.865], [2.521, 2.622, -6.858], [2.491, 6.209, -6.853], [-1.218, 5.321, -6.841], [-3.765, 5.334, -6.835], [-3.786, 7.987, -5.722], [5.03, 3.56, -5.715], [3.789, 4.462, -5.71], [-2.517, 7.111, -5.706], [2.527, 3.592, -5.695], [-1.27, 7.994, -5.673], [-2.516, 3.556, -5.651], [-0.011, 7.137, -5.659], [1.259, 7.994, -5.653], [1.255, 4.46, -5.655], [-1.259, 4.421, -5.632], [0.005, 3.584, -5.632], [-0.006, 9.789, -4.419], [1.263, 1.77, -4.423], [-2.525, 6.228, -4.413], [2.518, 2.674, -4.414], [-1.267, 8.901, -4.411], [-1.254, 1.781, -4.412], [0.008, 2.659, -4.399], [2.518, 6.223, -4.394], [-0.005, 6.229, -4.395], [-3.782, 5.34, -4.398], [-1.265, 5.34, -4.394], [1.259, 5.342, -4.392], [-2.518, 7.121, -3.147], [1.259, 8.011, -3.147], [2.518, 3.561, -3.147], [-3.777, 8.011, -3.147], [0.0, 3.561, -3.147], [3.777, 4.451, -3.147], [0.0, 7.121, -3.147], [-1.259, 4.451, -3.147], [0.0, 0.0, -3.147], [-1.259, 8.011, -3.147], [-2.518, 3.561, -3.147], [1.259, 4.451, -3.147], [-1.259, 8.902, -1.888], [-2.518, 6.231, -1.888], [3.777, 5.341, -1.888], [2.518, 2.67, -1.888], [1.259, 5.341, -1.888], [0.0, 2.67, -1.888], [-3.777, 5.341, -1.888], [0.0, 6.231, -1.888], [1.259, 1.78, -1.888], [0.0, 9.792, -1.888], [-1.259, 5.341, -1.888], [2.518, 6.231, -1.888], [0.0, 0.0, -0.629], [-1.259, 8.011, -0.629], [0.0, 3.561, -0.629], [3.777, 4.451, -0.629], [-2.518, 3.561, -0.629], [1.259, 4.451, -0.629], [-2.518, 7.121, -0.629], [1.259, 8.011, -0.629], [2.518, 3.561, -0.629], [1.259, 0.89, -0.629], [0.0, 7.121, -0.629], [-1.259, 4.451, -0.629], [1.259, 1.78, 0.629], [0.0, 9.792, 0.629], [1.259, 5.341, 0.629], [0.0, 2.67, 0.629], [-1.259, 5.341, 0.629], [2.518, 6.231, 0.629], [-1.259, 8.902, 0.629], [-2.518, 6.231, 0.629], [-1.259, 1.78, 0.629], [2.518, 2.67, 0.629], [-3.777, 5.341, 0.629], [0.0, 6.231, 0.629], [2.518, 3.561, 1.888], [1.259, 0.89, 1.888], [-2.518, 3.561, 1.888], [1.259, 4.451, 1.888], [0.0, 7.121, 1.888], [-1.259, 4.451, 1.888], [0.0, 0.0, 1.888], [-1.259, 8.011, 1.888], [0.0, 3.561, 1.888], [3.777, 4.451, 1.888], [-2.518, 7.121, 1.888], [1.259, 8.011, 1.888], [-1.259, 1.78, 3.147], [2.518, 2.67, 3.147], [-1.259, 5.341, 3.147], [2.518, 6.231, 3.147], [-3.777, 5.341, 3.147], [0.0, 6.231, 3.147], [1.259, 1.78, 3.147], [0.0, 9.792, 3.147], [1.259, 5.341, 3.147], [0.0, 2.67, 3.147], [-1.259, 8.902, 3.147], [-2.518, 6.231, 3.147], [-0.006, 7.121, 4.398], [1.249, 8.009, 4.398], [-2.523, 3.562, 4.396], [-1.26, 4.444, 4.392], [1.259, 4.447, 4.394], [0.0, 3.559, 4.413], [-2.528, 7.123, 4.402], [3.781, 4.446, 4.407], [1.256, 0.894, 4.417], [-1.269, 8.007, 4.419], [5.031, 3.551, 4.415], [2.522, 3.561, 4.416], [-2.53, 6.202, 5.64], [2.523, 6.203, 5.652], [-0.017, 6.225, 5.65], [-1.273, 5.358, 5.634], [1.249, 5.346, 5.663], [1.251, 8.897, 5.664], [-1.254, 1.792, 5.658], [-0.009, 2.676, 5.697], [-0.024, 9.763, 5.706], [-1.28, 8.89, 5.716], [1.264, 1.807, 5.718], [2.52, 2.672, 5.713], [1.241, 4.44, 6.845], [-1.306, 4.456, 6.843], [0.03, 7.124, 6.853], [-2.468, 3.584, 6.864], [-0.017, 0.062, 6.867], [1.288, 7.946, 6.873], [-3.766, 7.928, 6.882], [-2.544, 7.038, 6.902], [3.785, 4.504, 6.928], [-0.04, 3.637, 6.944], [-1.282, 7.915, 6.976], [2.527, 3.616, 6.973], [-2.673, 5.141, 8.602], [-1.192, 2.591, 8.643], [-1.942, 9.233, 8.783], [-4.433, 7.455, 8.854], [1.395, 4.415, 8.863], [-0.265, 6.873, 8.875], [1.831, 6.527, 9.615], [0.165, 8.944, 9.632], [-0.679, 4.775, 9.652], [3.506, 4.162, 9.67], [0.988, 2.375, 9.679], [-2.336, 7.166, 9.7], [1.022, 7.746, 10.561], [0.132, 3.567, 10.608], [2.659, 5.35, 10.626], [-0.706, 10.093, 10.627], [-1.496, 5.967, 10.651], [-3.161, 8.355, 10.663], [-1.948, 3.876, 11.327], [-3.617, 6.248, 11.345], [-0.265, 1.498, 11.361], [0.588, 5.662, 11.399], [-1.075, 8.048, 11.422], [2.255, 3.285, 11.443], [0.146, 3.579, 13.256], [-3.207, 8.32, 13.256], [-1.529, 5.946, 13.249], [2.689, 5.377, 13.268], [-0.664, 10.12, 13.27], [1.014, 7.744, 13.27], [-0.259, 1.508, 14.034], [-3.612, 6.249, 14.035], [-1.938, 3.882, 14.037], [2.258, 3.285, 14.009], [-1.097, 8.03, 14.008], [0.578, 5.661, 14.011], [1.0, 2.393, 15.031], [-2.355, 7.14, 15.028], [-0.682, 4.774, 15.029], [3.519, 4.177, 15.052], [0.164, 8.922, 15.049], [1.839, 6.553, 15.052], [-1.088, 2.704, 15.806], [-4.441, 7.444, 15.804], [-2.766, 5.078, 15.813], [1.407, 4.467, 15.788], [-1.945, 9.209, 15.79], [-0.269, 6.842, 15.789]]}, "structure_relaxed_in_r2scan": {"lattice_angstrom": [[5.035, 3.561, 0.0], [-5.035, 7.121, 0.0], [-1.88, 1.08, 29.019]], "species": ["Mo", "Mo", "Mo", "Mo", "Mo", "Mo", "B", "B", "B", "B", "B", "B", "B", "B", "B", "B", "B", "B", "Mo", "Mo", "Mo", "Mo", "Mo", "Mo", "C", "C", "C", "C", "C", "C", "C", "C", "C", "C", "C", "C", "C", "C", "C", "C", "C", "C", "C", "C", "C", "C", "C", "C", "C", "C", "C", "C", "C", "C", "C", "C", "C", "C", "C", "C", "C", "C", "C", "C", "C", "C", "C", "C", "C", "C", "C", "C", "C", "C", "C", "C", "C", "C", "C", "C", "C", "C", "C", "C", "C", "C", "C", "C", "C", "C", "C", "C", "C", "C", "C", "C", "C", "C", "C", "C", "C", "C", "C", "C", "C", "C", "C", "C", "C", "C", "C", "C", "C", "C", "C", "C", "C", "C", "C", "C", "C", "C", "C", "C", "C", "C", "C", "C", "C", "C", "C", "C", "C", "C", "C", "C", "C", "C", "C", "C", "C", "C", "C", "C", "C", "C", "C", "C", "C", "C", "C", "C", "C", "C", "C", "C", "C", "C", "C", "C", "C", "C", "C", "C", "C", "C", "C", "C", "Mo", "Mo", "Mo", "Mo", "Mo", "Mo", "B", "B", "B", "B", "B", "B", "B", "B", "B", "B", "B", "B", "Mo", "Mo", "Mo", "Mo", "Mo", "Mo", "Mo", "Mo", "Mo", "Mo", "Mo", "Mo", "B", "B", "B", "B", "B", "B", "B", "B", "B", "B", "B", "B", "Mo", "Mo", "Mo", "Mo", "Mo", "Mo"], "cartesian_positions_angstrom": [[0.334, 10.152, -11.457], [3.685, 5.4, -11.421], [2.006, 7.777, -11.395], [-2.172, 8.378, -11.379], [1.189, 3.641, -11.352], [-0.488, 6.003, -11.36], [-0.929, 3.924, -10.672], [0.719, 1.517, -10.67], [3.3, 3.348, -10.633], [-0.065, 8.086, -10.621], [-2.576, 6.303, -10.604], [1.6, 5.708, -10.564], [-0.09, 2.735, -9.69], [-3.433, 7.491, -9.679], [-0.917, 9.269, -9.663], [-1.767, 5.094, -9.639], [2.446, 4.502, -9.608], [0.774, 6.919, -9.589], [2.888, 6.59, -8.871], [1.176, 9.012, -8.872], [2.001, 2.418, -8.892], [4.557, 4.191, -8.781], [-1.295, 7.255, -8.714], [0.319, 4.797, -8.728], [-0.021, 9.759, -6.948], [-1.224, 1.848, -6.959], [-2.473, 6.173, -6.92], [-1.27, 8.87, -6.903], [1.234, 1.865, -6.891], [0.012, 2.705, -6.829], [-0.051, 6.189, -6.869], [1.238, 5.4, -6.86], [2.536, 2.624, -6.863], [2.493, 6.208, -6.855], [-1.237, 5.355, -6.782], [-3.755, 5.368, -6.844], [-3.786, 7.997, -5.713], [5.033, 3.566, -5.7], [3.788, 4.457, -5.697], [-2.514, 7.136, -5.692], [2.525, 3.59, -5.697], [-1.257, 8.004, -5.663], [-2.518, 3.561, -5.652], [-0.008, 7.15, -5.657], [1.258, 8.005, -5.67], [1.253, 4.458, -5.663], [-1.26, 4.417, -5.641], [0.005, 3.593, -5.642], [-0.001, 9.793, -4.416], [1.26, 1.781, -4.416], [-2.525, 6.234, -4.417], [2.52, 2.677, -4.414], [-1.261, 8.906, -4.406], [-1.257, 1.776, -4.414], [0.0, 2.662, -4.402], [2.518, 6.227, -4.397], [-0.003, 6.228, -4.406], [-3.778, 5.34, -4.403], [-1.265, 5.349, -4.393], [1.262, 5.344, -4.399], [-2.518, 7.121, -3.147], [1.259, 8.011, -3.147], [2.518, 3.561, -3.147], [-3.777, 8.011, -3.147], [0.0, 3.561, -3.147], [3.777, 4.451, -3.147], [0.0, 7.121, -3.147], [-1.259, 4.451, -3.147], [0.0, 0.0, -3.147], [-1.259, 8.011, -3.147], [-2.518, 3.561, -3.147], [1.259, 4.451, -3.147], [-1.259, 8.902, -1.888], [-2.518, 6.231, -1.888], [3.777, 5.341, -1.888], [2.518, 2.67, -1.888], [1.259, 5.341, -1.888], [0.0, 2.67, -1.888], [-3.777, 5.341, -1.888], [0.0, 6.231, -1.888], [1.259, 1.78, -1.888], [0.0, 9.792, -1.888], [-1.259, 5.341, -1.888], [2.518, 6.231, -1.888], [0.0, 0.0, -0.629], [-1.259, 8.011, -0.629], [0.0, 3.561, -0.629], [3.777, 4.451, -0.629], [-2.518, 3.561, -0.629], [1.259, 4.451, -0.629], [-2.518, 7.121, -0.629], [1.259, 8.011, -0.629], [2.518, 3.561, -0.629], [1.259, 0.89, -0.629], [0.0, 7.121, -0.629], [-1.259, 4.451, -0.629], [1.259, 1.78, 0.629], [0.0, 9.792, 0.629], [1.259, 5.341, 0.629], [0.0, 2.67, 0.629], [-1.259, 5.341, 0.629], [2.518, 6.231, 0.629], [-1.259, 8.902, 0.629], [-2.518, 6.231, 0.629], [-1.259, 1.78, 0.629], [2.518, 2.67, 0.629], [-3.777, 5.341, 0.629], [0.0, 6.231, 0.629], [2.518, 3.561, 1.888], [1.259, 0.89, 1.888], [-2.518, 3.561, 1.888], [1.259, 4.451, 1.888], [0.0, 7.121, 1.888], [-1.259, 4.451, 1.888], [0.0, 0.0, 1.888], [-1.259, 8.011, 1.888], [0.0, 3.561, 1.888], [3.777, 4.451, 1.888], [-2.518, 7.121, 1.888], [1.259, 8.011, 1.888], [-1.259, 1.78, 3.147], [2.518, 2.67, 3.147], [-1.259, 5.341, 3.147], [2.518, 6.231, 3.147], [-3.777, 5.341, 3.147], [0.0, 6.231, 3.147], [1.259, 1.78, 3.147], [0.0, 9.792, 3.147], [1.259, 5.341, 3.147], [0.0, 2.67, 3.147], [-1.259, 8.902, 3.147], [-2.518, 6.231, 3.147], [0.013, 7.123, 4.398], [1.263, 8.013, 4.402], [-2.512, 3.562, 4.406], [-1.252, 4.446, 4.394], [1.269, 4.449, 4.401], [0.011, 3.563, 4.412], [-2.512, 7.129, 4.403], [3.786, 4.444, 4.404], [1.266, 0.893, 4.417], [-1.251, 8.012, 4.414], [5.042, 3.554, 4.416], [2.526, 3.557, 4.419], [-2.518, 6.202, 5.644], [2.531, 6.201, 5.66], [0.006, 6.231, 5.655], [-1.254, 5.377, 5.642], [1.265, 5.348, 5.667], [1.266, 8.9, 5.666], [-1.253, 1.79, 5.657], [-0.004, 2.666, 5.687], [-0.004, 9.769, 5.702], [-1.26, 8.894, 5.696], [1.267, 1.804, 5.712], [2.528, 2.664, 5.707], [1.239, 4.427, 6.845], [-1.278, 4.439, 6.786], [0.032, 7.144, 6.856], [-2.464, 3.608, 6.86], [-0.014, 0.058, 6.863], [1.289, 7.954, 6.861], [-3.748, 7.936, 6.883], [-2.532, 7.084, 6.839], [3.792, 4.49, 6.898], [-0.039, 3.619, 6.918], [-1.288, 7.944, 6.961], [2.547, 3.599, 6.953], [-2.779, 5.02, 8.716], [-1.167, 2.562, 8.714], [-1.978, 9.185, 8.786], [-4.461, 7.399, 8.887], [1.406, 4.366, 8.871], [-0.31, 6.792, 8.882], [1.8, 6.458, 9.596], [0.129, 8.875, 9.618], [-0.69, 4.724, 9.634], [3.493, 4.108, 9.671], [0.974, 2.326, 9.673], [-2.368, 7.085, 9.689], [0.976, 7.67, 10.57], [0.12, 3.518, 10.599], [2.637, 5.29, 10.627], [-0.726, 10.027, 10.639], [-1.529, 5.895, 10.665], [-3.179, 8.3, 10.67], [-1.97, 3.816, 11.356], [-3.647, 6.177, 11.352], [-0.285, 1.443, 11.373], [0.569, 5.601, 11.402], [-1.112, 7.977, 11.431], [2.24, 3.224, 11.464], [0.136, 3.52, 13.228], [-3.227, 8.258, 13.242], [-1.542, 5.893, 13.227], [2.659, 5.307, 13.228], [-0.693, 10.052, 13.251], [0.982, 7.678, 13.234], [-0.282, 1.445, 14.003], [-3.633, 6.185, 14.006], [-1.959, 3.823, 14.001], [2.24, 3.219, 13.995], [-1.121, 7.973, 13.993], [0.556, 5.599, 13.988], [0.98, 2.333, 15.02], [-2.379, 7.076, 15.022], [-0.705, 4.713, 15.018], [3.493, 4.12, 15.026], [0.142, 8.86, 15.033], [1.819, 6.488, 15.028], [-1.111, 2.64, 15.782], [-4.476, 7.378, 15.796], [-2.797, 5.005, 15.796], [1.393, 4.408, 15.772], [-1.961, 9.153, 15.795], [-0.284, 6.781, 15.786]]}}], "run_times": ["structure search with the learned potential PET-MAD, 2 runs (216 to 240 atoms): 1,389 to 1,887 s each on 16 vCPUs (AMD EPYC).", "r²SCAN relaxation in our DFT code, 2 runs (216 to 240 atoms): 633 to 880 s each on 16 vCPUs (Intel Xeon).", "r²SCAN single point in our DFT code (240 atoms): 1,234 s on 16 vCPUs (Intel Xeon).", "r²SCAN single point in our DFT code (216 atoms): 99 s on 16 vCPUs (AMD EPYC)."]}